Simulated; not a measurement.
{"kind": "the pinning of a ferroelectric domain wall by a point defect", "material": "AlN", "phase": "wurtzite (P6₃mc), whose non-polar parent has flat hexagonal layers. That phase is assumed, and needn't be the stable one, nor switch in practice", "condition": "on its own relaxed lattice", "wall": "180° wall on (10-10), the zigzag inversion boundary IDB*", "defect": "Ti in place of Al, with a charge of +1", "site": "at (0.333, 0.667, 0) of the non-polar parent's cell", "method": "Plane-wave PAW DFT at 0 K, with no applied field and no zero-point energy, in our DFT code, whose builds are named with the runs below. The main method is r²SCAN+rVV10, on whose forces the structures were relaxed. The periodic cell has 432 sites and two walls, and is 24 Å long. Its vectors are held at the clean cell's, midway through a step. The defect repeats every 12.4 Å along the wall, one to 185 Å², and every energy is for that area. A uniform background balances its charge, with no correction. Its images make a charged sheet, whose field can attract a wall that is more polarisable than a domain. One wall was put at 4 places, 2.7 Å apart. At each, the defect began on its own site, wherever the switching had carried that, and its diffusion wasn't searched. Deep in a domain the defect lies 7.2 Å or more from either wall. Each time DFT relaxed it, the learned potential PET-MAD then relaxed 11 shaken copies, and DFT tried the lowest other forms that it found, and those from the wall's other places, if any. A wall's stated distance leaves out any slide or lean of under a fifth of a step. At its lowest place, the host's moves and any empty site count from a clean cell whose wall lies only about there, which can shift them by 0.1 Å or more. A climbing elastic band joins each place to the next. It began on the clean wall's path, and on another too where PET-MAD found a lower one from other orders of the moving rows. The wall was held flat, so that all the rows of atoms in one plane reverse together, and PET-MAD proposed the band's steps. A wall that moves row by row meets lower barriers. The values in r²SCAN, PBEsol, LDA and HSE06 are single points on the main method's structures, stretched to each one's own lattice, which tend to agree better than separate relaxations would. Our DFT code's energies are on a shifted 2×2×1 k-mesh, at a cutoff of 540 eV (510 in HSE06). Its search for lower electronic states was on for each of those points, which were closed shells, without spin.", "numerical_checks": "For 55 cases in AlN, GaN and ZnO, a cell of 1.5 or 2 times the area, with longer columns, changed 54 bindings by 0.012 eV on average (7% of their mean size, and 0.15 eV at most, though some under 0.04 eV rose by half or more), and one by 0.22 eV, or 46% (GaN's N vacancy with a charge of +3, which took another form in the wider cell). But the barrier through the defect, less the clean wall's, fell in 46 of the 47 that have one, on average by about 100% of its mean size, and in nine enough to change its sign. For three defects in PbTiO₃, at 2.25 times the area, those two changes were 27% and 87%. For six at HfO₂'s Pbca wall, at twice the area, they were 7% and 104%, and for a charged vacancy the second changed sign. At another of HfO₂'s (010) walls three bindings fell by 8 to 38%, most for a charged vacancy that had held the wall partway through a step. So barriers, and such bindings, hold only for the cell that is named. Other walls of fluorites, and the niobates, hadn't been compared so. In 16 cases VASP's bindings on the same structures differed by 4% on average. Three times as many shaken copies changed none of 15 defects in AlN, HfO₂ and PbTiO₃ by over 1 meV, but shakes can miss a lower form altogether. Only fluorites can have had such starts, and the method says if they did. ", "series": ["The 180° wall on (10-10), the zigzag inversion boundary IDB*, in AlN, on its own relaxed lattice, with a defect at (0.333, 0.667, 0) of the non-polar parent's cell, in a supercell of 432 sites, changing the defect", "The 180° wall on (10-10), the zigzag inversion boundary IDB*, in AlN, with Ti in place of Al, with a charge of +1, at (0.333, 0.667, 0) of the non-polar parent's cell, changing the cell's width"], "lab_check": "No measured barrier or binding energy was found, nor any directly measured wall energy, so those are unchecked. The main method met five of six marks on walls' structure and gap, which were set beforehand. At GaN's (10-10) wall one domain's Ga layers lie 7.5 pm along c from the other's N layers, against a measured 8 ± 1 (7% less), and the wall expands by 4.7 pm, against 0 ± 4, which is the miss (1.7% of the planes' spacing; Labat et al., doi:10.1021/acsnano.5b03857). That plane is lower than (11-20), as is seen. The gap there is unchanged within 0.4%, where luminescence suggests a fall of 0.55% (arXiv:1607.04036). That met its mark only barely, so small changes of a gap shouldn't be trusted. In GaN with 31% Sc, the steps between facing columns are 2% larger for the metals, and 15% smaller for N, than those imaged in a film that its authors modelled at that share (arXiv:2312.08645).", "frame": "The wall lies in the xy plane, with the domain A above it and B below, and a step moves it upwards, so that B grows. From the non-polar parent, A's cations are shifted against its anions towards +x, and B's towards −x, and at a 90° wall both towards +z as well. A row is a line of atoms along x.", "meanings": "The binding energy is how far the lowest of the wall's places lies below the defect deep in the domain that it prefers. It's about zero or negative for a defect that repels the wall. The highest climb is the largest rise from any place to a later one as the wall passes, where steps beyond those calculated are taken to have the clean barrier.", "binding_energy_eV": {"r²SCAN+rVV10": 0.061, "r²SCAN": 0.061, "PBEsol": 0.072, "LDA": 0.07, "HSE06": 0.07}, "energy_deep_in_B_less_that_deep_in_A_eV": {"r²SCAN+rVV10": 0.0, "r²SCAN": 0.0, "PBEsol": 0.0, "LDA": 0.0, "HSE06": 0.0}, "clean_wall's_barrier_eV": {"r²SCAN+rVV10": 6.034, "r²SCAN": 6.017, "PBEsol": 5.594, "LDA": 5.791, "HSE06": 5.947}, "barrier_of_the_step_through_the_defect_upwards_and_downwards_eV": {"r²SCAN+rVV10": [5.565, 5.595], "r²SCAN": [5.551, 5.583], "PBEsol": [5.157, 5.187], "LDA": [5.329, 5.355], "HSE06": [5.476, 5.513]}, "highest_climb_to_pass_the_defect_upwards_and_downwards_eV": {"r²SCAN+rVV10": [6.099, 6.095], "r²SCAN": [6.08, 6.077], "PBEsol": [5.666, 5.666], "LDA": [5.861, 5.861], "HSE06": [6.018, 6.017]}, "agreement": "The methods agree on the sign of the defect's binding energy to the wall, and span 15% of the largest value. The methods agree on the sign of the barrier of the step through the defect, as the mean of its two directions, less the clean wall's, and span 7% of the largest value. The methods agree on the sign of the highest climb to pass the defect, in the harder direction, less the clean wall's barrier, and span 12% of the largest value.", "as_the_wall_passes": {"states": ["defect deep in A", "wall 3.6 Å below the defect", "top of band 1", "wall 0.9 Å below the defect", "top of band 2", "wall 1.8 Å above the defect", "top of band 3", "wall 4.5 Å above the defect", "defect deep in B"], "energies_eV": {"r²SCAN+rVV10": [0.0, 0.026, 5.972, -0.031, 5.534, -0.061, 6.038, -0.012, 0.0], "r²SCAN": [0.0, 0.026, 5.954, -0.028, 5.522, -0.061, 6.02, -0.012, 0.0], "PBEsol": [0.0, 0.023, 5.52, -0.042, 5.115, -0.072, 5.589, -0.011, 0.0], "LDA": [0.0, 0.024, 5.718, -0.045, 5.284, -0.07, 5.785, -0.011, 0.0], "HSE06": [0.0, 0.027, 5.874, -0.033, 5.443, -0.07, 5.944, -0.011, 0.0]}}, "in_r²SCAN+rVV10": {"clean_wall_energy_mJ_per_m2": 257, "single_domain": {"lattice_Å": {"a": 3.104, "c": 4.973}, "change_of_polarisation_as_the_wall_passes_by_Berry_phases_µC_per_cm2": 269.7}, "deep_in_A": {"Ti in place of Al": {"distances_to_the_nearest_counter_ions_Å": [1.91, 1.91, 1.91, 1.93, 3.0], "Bader_charge": 2.05}, "furthest_move_of_a_host_atom": "Al, by 0.05 Å"}, "deep_in_B": {"Ti in place of Al": {"distances_to_the_nearest_counter_ions_Å": [1.91, 1.91, 1.91, 1.93, 3.0], "Bader_charge": 2.05}, "furthest_move_of_a_host_atom": "Al, by 0.05 Å"}, "at_the_lowest_of_the_wall's_places": {"Ti in place of Al": {"distances_to_the_nearest_counter_ions_Å": [1.9, 1.9, 1.92, 1.93, 3.01], "Bader_charge": 2.06}, "furthest_move_of_a_host_atom": "Al, by 0.06 Å"}}, "from_the_last_filled_level_to_the_first_empty_one_on_the_k-mesh_deep_in_A_deep_in_B_and_at_the_lowest_place_eV": {"about": "The charged sheet bends the bands across this cell, which can narrow these by 1 eV or more, and in a squat cell its images can widen them. So they're neither the crystal's gap nor a lone defect's level.", "r²SCAN+rVV10": [3.37, 3.36, 3.41], "HSE06": [4.44, 4.44, 4.5], "with_the_walls_and_no_defect": {"r²SCAN+rVV10": 5.18, "HSE06": 5.93}}, "structure_in_r²SCAN+rVV10": {"about": "The atoms within 3.9 Å of the defect at the lowest of the wall's places, in Å from it.", "atoms": ["Ti 0.000 0.000 0.000", "N 0.550 -1.585 0.882", "N 0.551 1.585 0.882", "N 0.558 0.000 -1.838", "N -1.926 0.000 -0.015", "N 3.015 0.000 -0.010", "Al 2.483 0.000 -1.826", "Al 2.509 -1.569 0.876", "Al 2.509 1.569 0.876", "Al -2.531 -1.576 0.864", "Al -2.531 1.576 0.864", "Al -2.545 0.000 -1.840", "Al -0.048 3.143 -0.015", "Al -0.049 -3.143 -0.016", "Al -0.046 1.580 -2.728", "Al -0.046 -1.581 -2.728", "Al 0.656 -1.561 2.784", "Al 0.656 1.562 2.784", "N 0.058 0.000 3.607", "N 0.549 3.103 -1.802", "N 0.549 -3.103 -1.802", "N -1.928 -3.105 -0.016", "N -1.928 3.105 -0.016", "N -1.937 -1.552 -2.699", "N -1.937 1.553 -2.699"]}, "run_times": ["r²SCAN+rVV10 relaxation of the unit cell in our DFT code, with starts or steps proposed by the learned potential PET-MAD, and its Berry phases (4 atoms): 26 s on 8 vCPUs (AMD EPYC).", "r²SCAN+rVV10 relaxations and elastic bands of a clean wall in our DFT code, with starts or steps proposed by the learned potential PET-MAD (36 atoms): 259 s on 8 vCPUs (AMD EPYC).", "r²SCAN+rVV10 single points in our DFT code, with a search for lower electronic states (36 atoms): 39 s on 8 vCPUs (AMD EPYC).", "r²SCAN+rVV10 relaxations and elastic bands of the clean wall in the defect's cell, in our DFT code, with starts or steps proposed by the learned potential PET-MAD (432 atoms): 4,038 s on 32 vCPUs (AMD EPYC).", "r²SCAN+rVV10 relaxations of the defect with the wall at one place, in our DFT code, with starts or steps proposed by the learned potential PET-MAD, 6 runs (432 atoms): 285 to 666 s each on 16 vCPUs (AMD EPYC, Intel Xeon).", "r²SCAN+rVV10 relaxations in our DFT code, where the defect's forms at the wall's places differed, from each other's: 9 s on 16 vCPUs (Intel Xeon).", "r²SCAN+rVV10 elastic bands of one step of the wall, in our DFT code, with starts or steps proposed by the learned potential PET-MAD, 3 runs (432 atoms): 6,469 to 10,345 s each on 16 vCPUs (AMD EPYC, AMD EPYC 9755, Intel Xeon).", "r²SCAN+rVV10 single points in our DFT code, with a search for lower electronic states, 2 runs (432 atoms): 626 to 3,737 s each on 16 vCPUs (AMD EPYC, Intel Xeon 6975P-C).", "r²SCAN relaxation of the unit cell in our DFT code, with starts or steps proposed by the learned potential PET-MAD, and its Berry phases (4 atoms): 22 s on 8 vCPUs (AMD EPYC).", "r²SCAN single points in our DFT code, with a search for lower electronic states, 2 runs (432 atoms): 438 to 3,903 s each on 16 vCPUs (AMD EPYC, AMD EPYC 9755).", "PBEsol relaxation of the unit cell in our DFT code, with starts or steps proposed by the learned potential PET-MAD, and its Berry phases (4 atoms): 20 s on 8 vCPUs (AMD EPYC).", "PBEsol single points in our DFT code, with a search for lower electronic states, 2 runs (432 atoms): 320 to 1,534 s each on 16 vCPUs (AMD EPYC, AMD EPYC 9755).", "LDA relaxation of the unit cell in our DFT code, with starts or steps proposed by the learned potential PET-MAD, and its Berry phases (4 atoms): 17 s on 8 vCPUs (AMD EPYC).", "LDA single points in our DFT code, with a search for lower electronic states, 2 runs (432 atoms): 318 to 1,217 s each on 16 vCPUs (AMD EPYC, Intel Xeon 6975P-C).", "HSE06 relaxation of the unit cell in our DFT code, with starts or steps proposed by the learned potential PET-MAD (4 atoms): 19 s on 8 vCPUs (AMD EPYC).", "HSE06 single points in our DFT code, with a search for lower electronic states (432 atoms): 184 s on one H200.", "HSE06 single points in our DFT code, with a search for lower electronic states (432 atoms): 398 s on one H100."]}